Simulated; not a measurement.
{"series": "A molecule breaks one of a surface atom's bonds (the proton's relay: none; the surface: Ge(111), with one F on each top Ge atom; the site: 1; the bond: to *Ge (a back bond); the atom's end groups: F₂; the atom's bonds to the solid: 2; the earlier steps: 1 × F₂)", "what_changes": "the etchant", "about": "These values are gathered from the members' own records, and the series may have further members that aren't given here. A pair of members is compared in the methods that have both. The methods disagree on it if two put it in opposite orders, each by more than any stated margin, and it's otherwise too close to tell if one is within that margin. Signs are counted likewise. A percentage is null where the mean size is within the margin. Agreement between methods doesn't show that they're right.", "quantities": [{"quantity": "the barrier from the lowest earlier minimum on the surface to the saddle, in eV", "methods_and_checks": ["Plane-wave PAW DFT on slabs in the DFT code, with no zero-point terms. A learned potential proposed the structures, r²SCAN+rVV10 converged them, and any other method is a single point on those. Where 17 saddles from the same search were set against experiments, mostly for small molecules on silicon and metals, r²SCAN+rVV10's energy from the gas was off by 0.38 eV on average (70% of their mean size), and too low in 16. Against seven measured activation energies of eliminations from silanes, halodisilanes and germanes in the gas, r²SCAN+rVV10 with zero-point terms was off by 0.18 eV on average (8%), and missed our mark on the changes between like reactions (0.28 eV off, or about 100% of their mean size). On those molecules ωB97M-V (7%) and CCSD(T) (5%) met our marks. The highest step of one atom's removal didn't predict the measured activation energies of eight whole etches of Si and SiO₂, and missed our mark. Three of those, all by halogens or their atoms, had a stage for which no path to a stable product was found, and the other five were off by 0.8 eV on average (about 80%). RPBE has no dispersion term, so can put a state that dispersion binds, as it does a large adsorbed molecule, far too high. The methods' agreement is therefore also counted without it."], "members": [{"member": "Br₂", "note": "No path was found. A search for the etchant's first reaction there has a record of its own. In the surface before the step F74 lies 1.8 Å under Ge46, where it may not get directly from the gas. In its product one of the etchant's halogens bridges two atoms."}, {"member": "Cl₂", "note": "Its own record lists a doubt. A search for the etchant's first reaction there has a record of its own. In the surface before the step F74 lies 1.8 Å under Ge46, where it may not get directly from the gas. Its molecule's second half binds only later, and may well land elsewhere.", "r²SCAN+rVV10": 0.66, "HSE06-D3(BJ)": 0.98, "rev-vdW-DF2": 0.53, "RPBE": 0.77, "ωB97M-V": 1.45}, {"member": "HCl", "note": "Its own record lists a doubt. In the surface before the step F74 lies 1.8 Å under Ge46, where it may not get directly from the gas.", "r²SCAN+rVV10": 1.24, "HSE06-D3(BJ)": 1.3, "rev-vdW-DF2": 0.85, "RPBE": 0.85}], "agreement": {"margin": 0.03, "all methods but RPBE": {"on_each_member's_sign": {"agree": 2, "disagree": 0}, "on_each_pair's_order": {"agree": 1, "disagree": 0}}, "all methods": {"on_each_member's_sign": {"agree": 2, "disagree": 0}, "on_each_pair's_order": {"agree": 1, "disagree": 0}}, "HSE06-D3(BJ) against r²SCAN+rVV10": {"on_each_member's_sign": {"agree": 2, "disagree": 0}, "on_each_pair's_order": {"agree": 1, "disagree": 0}, "mean_difference": 0.19, "mean_absolute_difference_as_percent_of_the_mean_size": 20.0, "mean_absolute_difference_in_changes_between_members_as_percent_of_their_mean_size": 44.8}, "rev-vdW-DF2 against r²SCAN+rVV10": {"on_each_member's_sign": {"agree": 2, "disagree": 0}, "on_each_pair's_order": {"agree": 1, "disagree": 0}, "mean_difference": -0.26, "mean_absolute_difference_as_percent_of_the_mean_size": 27.4, "mean_absolute_difference_in_changes_between_members_as_percent_of_their_mean_size": 44.8}, "RPBE against r²SCAN+rVV10": {"on_each_member's_sign": {"agree": 2, "disagree": 0}, "on_each_pair's_order": {"agree": 1, "disagree": 0}, "mean_difference": -0.14, "mean_absolute_difference_as_percent_of_the_mean_size": 26.3, "mean_absolute_difference_in_changes_between_members_as_percent_of_their_mean_size": 86.2}}}, {"quantity": "the largest rise on the whole way from the reactants to the products, any desorption included, in eV", "methods_and_checks": ["Plane-wave PAW DFT on slabs in the DFT code, with no zero-point terms. A learned potential proposed the structures, r²SCAN+rVV10 converged them, and any other method is a single point on those. Where 17 saddles from the same search were set against experiments, mostly for small molecules on silicon and metals, r²SCAN+rVV10's energy from the gas was off by 0.38 eV on average (70% of their mean size), and too low in 16. Against seven measured activation energies of eliminations from silanes, halodisilanes and germanes in the gas, r²SCAN+rVV10 with zero-point terms was off by 0.18 eV on average (8%), and missed our mark on the changes between like reactions (0.28 eV off, or about 100% of their mean size). On those molecules ωB97M-V (7%) and CCSD(T) (5%) met our marks. The highest step of one atom's removal didn't predict the measured activation energies of eight whole etches of Si and SiO₂, and missed our mark. Three of those, all by halogens or their atoms, had a stage for which no path to a stable product was found, and the other five were off by 0.8 eV on average (about 80%). RPBE has no dispersion term, so can put a state that dispersion binds, as it does a large adsorbed molecule, far too high. The methods' agreement is therefore also counted without it."], "members": [{"member": "Br₂", "note": "No path was found. A search for the etchant's first reaction there has a record of its own. In the surface before the step F74 lies 1.8 Å under Ge46, where it may not get directly from the gas. In its product one of the etchant's halogens bridges two atoms."}, {"member": "Cl₂", "note": "Its own record lists a doubt. A search for the etchant's first reaction there has a record of its own. In the surface before the step F74 lies 1.8 Å under Ge46, where it may not get directly from the gas. Its molecule's second half binds only later, and may well land elsewhere.", "r²SCAN+rVV10": 0.66, "HSE06-D3(BJ)": 0.98, "rev-vdW-DF2": 0.53, "RPBE": 0.97, "ωB97M-V": 1.45}, {"member": "HCl", "note": "Its own record lists a doubt. In the surface before the step F74 lies 1.8 Å under Ge46, where it may not get directly from the gas.", "r²SCAN+rVV10": 1.24, "HSE06-D3(BJ)": 1.3, "rev-vdW-DF2": 0.85, "RPBE": 1.04}], "agreement": {"margin": 0.03, "all methods but RPBE": {"on_each_member's_sign": {"agree": 2, "disagree": 0}, "on_each_pair's_order": {"agree": 1, "disagree": 0}}, "all methods": {"on_each_member's_sign": {"agree": 2, "disagree": 0}, "on_each_pair's_order": {"agree": 1, "disagree": 0}}, "HSE06-D3(BJ) against r²SCAN+rVV10": {"on_each_member's_sign": {"agree": 2, "disagree": 0}, "on_each_pair's_order": {"agree": 1, "disagree": 0}, "mean_difference": 0.19, "mean_absolute_difference_as_percent_of_the_mean_size": 20.0, "mean_absolute_difference_in_changes_between_members_as_percent_of_their_mean_size": 44.8}, "rev-vdW-DF2 against r²SCAN+rVV10": {"on_each_member's_sign": {"agree": 2, "disagree": 0}, "on_each_pair's_order": {"agree": 1, "disagree": 0}, "mean_difference": -0.26, "mean_absolute_difference_as_percent_of_the_mean_size": 27.4, "mean_absolute_difference_in_changes_between_members_as_percent_of_their_mean_size": 44.8}, "RPBE against r²SCAN+rVV10": {"on_each_member's_sign": {"agree": 2, "disagree": 0}, "on_each_pair's_order": {"agree": 1, "disagree": 0}, "mean_difference": 0.055, "mean_absolute_difference_as_percent_of_the_mean_size": 26.8, "mean_absolute_difference_in_changes_between_members_as_percent_of_their_mean_size": 87.9}}}, {"quantity": "the saddle's energy from the gas, in eV", "methods_and_checks": ["Plane-wave PAW DFT on slabs in the DFT code, with no zero-point terms. A learned potential proposed the structures, r²SCAN+rVV10 converged them, and any other method is a single point on those. Where 17 saddles from the same search were set against experiments, mostly for small molecules on silicon and metals, r²SCAN+rVV10's energy from the gas was off by 0.38 eV on average (70% of their mean size), and too low in 16. Against seven measured activation energies of eliminations from silanes, halodisilanes and germanes in the gas, r²SCAN+rVV10 with zero-point terms was off by 0.18 eV on average (8%), and missed our mark on the changes between like reactions (0.28 eV off, or about 100% of their mean size). On those molecules ωB97M-V (7%) and CCSD(T) (5%) met our marks. The highest step of one atom's removal didn't predict the measured activation energies of eight whole etches of Si and SiO₂, and missed our mark. Three of those, all by halogens or their atoms, had a stage for which no path to a stable product was found, and the other five were off by 0.8 eV on average (about 80%). RPBE has no dispersion term, so can put a state that dispersion binds, as it does a large adsorbed molecule, far too high. The methods' agreement is therefore also counted without it."], "members": [{"member": "Br₂", "note": "No path was found. A search for the etchant's first reaction there has a record of its own. In the surface before the step F74 lies 1.8 Å under Ge46, where it may not get directly from the gas. In its product one of the etchant's halogens bridges two atoms."}, {"member": "Cl₂", "note": "Its own record lists a doubt. A search for the etchant's first reaction there has a record of its own. In the surface before the step F74 lies 1.8 Å under Ge46, where it may not get directly from the gas. Its molecule's second half binds only later, and may well land elsewhere.", "r²SCAN+rVV10": 0.41, "HSE06-D3(BJ)": 0.76, "rev-vdW-DF2": 0.33, "RPBE": 0.97, "ωB97M-V": 1.22}, {"member": "HCl", "note": "Its own record lists a doubt. In the surface before the step F74 lies 1.8 Å under Ge46, where it may not get directly from the gas.", "r²SCAN+rVV10": 0.98, "HSE06-D3(BJ)": 1.1, "rev-vdW-DF2": 0.65, "RPBE": 1.04}], "agreement": {"margin": 0.03, "all methods but RPBE": {"on_each_member's_sign": {"agree": 2, "disagree": 0}, "on_each_pair's_order": {"agree": 1, "disagree": 0}}, "all methods": {"on_each_member's_sign": {"agree": 2, "disagree": 0}, "on_each_pair's_order": {"agree": 1, "disagree": 0}}, "HSE06-D3(BJ) against r²SCAN+rVV10": {"on_each_member's_sign": {"agree": 2, "disagree": 0}, "on_each_pair's_order": {"agree": 1, "disagree": 0}, "mean_difference": 0.235, "mean_absolute_difference_as_percent_of_the_mean_size": 33.8, "mean_absolute_difference_in_changes_between_members_as_percent_of_their_mean_size": 40.4}, "rev-vdW-DF2 against r²SCAN+rVV10": {"on_each_member's_sign": {"agree": 2, "disagree": 0}, "on_each_pair's_order": {"agree": 1, "disagree": 0}, "mean_difference": -0.205, "mean_absolute_difference_as_percent_of_the_mean_size": 29.5, "mean_absolute_difference_in_changes_between_members_as_percent_of_their_mean_size": 43.9}, "RPBE against r²SCAN+rVV10": {"on_each_member's_sign": {"agree": 2, "disagree": 0}, "on_each_pair's_order": {"agree": 1, "disagree": 0}, "mean_difference": 0.31, "mean_absolute_difference_as_percent_of_the_mean_size": 44.6, "mean_absolute_difference_in_changes_between_members_as_percent_of_their_mean_size": 87.7}}}, {"quantity": "the reaction energy, in eV", "methods_and_checks": ["Plane-wave PAW DFT on slabs in the DFT code, with no zero-point terms. A learned potential proposed the structures, r²SCAN+rVV10 converged them, and any other method is a single point on those. Where 17 saddles from the same search were set against experiments, mostly for small molecules on silicon and metals, r²SCAN+rVV10's energy from the gas was off by 0.38 eV on average (70% of their mean size), and too low in 16. Against seven measured activation energies of eliminations from silanes, halodisilanes and germanes in the gas, r²SCAN+rVV10 with zero-point terms was off by 0.18 eV on average (8%), and missed our mark on the changes between like reactions (0.28 eV off, or about 100% of their mean size). On those molecules ωB97M-V (7%) and CCSD(T) (5%) met our marks. The highest step of one atom's removal didn't predict the measured activation energies of eight whole etches of Si and SiO₂, and missed our mark. Three of those, all by halogens or their atoms, had a stage for which no path to a stable product was found, and the other five were off by 0.8 eV on average (about 80%). RPBE has no dispersion term, so can put a state that dispersion binds, as it does a large adsorbed molecule, far too high. The methods' agreement is therefore also counted without it."], "members": [{"member": "Br₂", "note": "Its own record lists a doubt. A search for the etchant's first reaction there has a record of its own. In the surface before the step F74 lies 1.8 Å under Ge46, where it may not get directly from the gas. It's to the lowest product found. The lowest product also has Ge54–F73 formed, which its energy includes. In the lowest product Br76 bridges Ge40 and Ge46, which the equation doesn't show. In the lowest product one of the etchant's atoms bridges two others. ", "r²SCAN+rVV10": -1.17, "HSE06-D3(BJ)": -0.94, "rev-vdW-DF2": -0.97, "RPBE": -0.06}, {"member": "Cl₂", "note": "Its own record lists a doubt. A search for the etchant's first reaction there has a record of its own. In the surface before the step F74 lies 1.8 Å under Ge46, where it may not get directly from the gas. It's to the lowest product found, which is at another bond or site than the path. The path's own is -1.70 eV in r²SCAN+rVV10. In the lowest product one of the etchant's atoms bridges two others.", "r²SCAN+rVV10": -1.87, "HSE06-D3(BJ)": -1.57, "rev-vdW-DF2": -1.62, "RPBE": -0.79, "ωB97M-V": -1.69}, {"member": "HCl", "note": "Its own record lists a doubt. In the surface before the step F74 lies 1.8 Å under Ge46, where it may not get directly from the gas. It's to the lowest product found, which is at another bond or site than the path. The path's own is -0.06 eV in r²SCAN+rVV10.", "r²SCAN+rVV10": -0.14, "HSE06-D3(BJ)": -0.02, "rev-vdW-DF2": -0.04, "RPBE": 0.3}], "agreement": {"margin": 0.03, "all methods but RPBE": {"on_each_member's_sign": {"agree": 2, "disagree": 0, "too_close_to_tell": 1}, "on_each_pair's_order": {"agree": 3, "disagree": 0}}, "all methods": {"on_each_member's_sign": {"agree": 2, "disagree": 1}, "on_each_pair's_order": {"agree": 3, "disagree": 0}}, "HSE06-D3(BJ) against r²SCAN+rVV10": {"on_each_member's_sign": {"agree": 2, "disagree": 0, "too_close_to_tell": 1}, "on_each_pair's_order": {"agree": 3, "disagree": 0}, "mean_difference": 0.217, "mean_absolute_difference_as_percent_of_the_mean_size": 20.4, "mean_absolute_difference_in_changes_between_members_as_percent_of_their_mean_size": 10.4}, "rev-vdW-DF2 against r²SCAN+rVV10": {"on_each_member's_sign": {"agree": 3, "disagree": 0}, "on_each_pair's_order": {"agree": 3, "disagree": 0}, "mean_difference": 0.183, "mean_absolute_difference_as_percent_of_the_mean_size": 17.3, "mean_absolute_difference_in_changes_between_members_as_percent_of_their_mean_size": 8.7}, "RPBE against r²SCAN+rVV10": {"on_each_member's_sign": {"agree": 2, "disagree": 1}, "on_each_pair's_order": {"agree": 3, "disagree": 0}, "mean_difference": 0.877, "mean_absolute_difference_as_percent_of_the_mean_size": 82.7, "mean_absolute_difference_in_changes_between_members_as_percent_of_their_mean_size": 38.7}}}, {"quantity": "the adsorption energy, in eV", "methods_and_checks": ["Plane-wave PAW DFT on slabs in the DFT code, with no zero-point terms. A learned potential proposed the structures, r²SCAN+rVV10 converged them, and any other method is a single point on those. Where 17 saddles from the same search were set against experiments, mostly for small molecules on silicon and metals, r²SCAN+rVV10's energy from the gas was off by 0.38 eV on average (70% of their mean size), and too low in 16. Against seven measured activation energies of eliminations from silanes, halodisilanes and germanes in the gas, r²SCAN+rVV10 with zero-point terms was off by 0.18 eV on average (8%), and missed our mark on the changes between like reactions (0.28 eV off, or about 100% of their mean size). On those molecules ωB97M-V (7%) and CCSD(T) (5%) met our marks. The highest step of one atom's removal didn't predict the measured activation energies of eight whole etches of Si and SiO₂, and missed our mark. Three of those, all by halogens or their atoms, had a stage for which no path to a stable product was found, and the other five were off by 0.8 eV on average (about 80%). RPBE has no dispersion term, so can put a state that dispersion binds, as it does a large adsorbed molecule, far too high. The methods' agreement is therefore also counted without it."], "members": [{"member": "Cl₂", "note": "Its own record lists a doubt. A search for the etchant's first reaction there has a record of its own. In the surface before the step F74 lies 1.8 Å under Ge46, where it may not get directly from the gas.", "r²SCAN+rVV10": -0.26, "HSE06-D3(BJ)": -0.22, "rev-vdW-DF2": -0.2, "RPBE": 0.2, "ωB97M-V": -0.23}, {"member": "HCl", "note": "Its own record lists a doubt. In the surface before the step F74 lies 1.8 Å under Ge46, where it may not get directly from the gas.", "r²SCAN+rVV10": -0.26, "HSE06-D3(BJ)": -0.2, "rev-vdW-DF2": -0.2, "RPBE": 0.19}], "agreement": {"margin": 0.03, "all methods but RPBE": {"on_each_member's_sign": {"agree": 2, "disagree": 0}, "on_each_pair's_order": {"agree": 0, "disagree": 0, "too_close_to_tell": 1}}, "all methods": {"on_each_member's_sign": {"agree": 0, "disagree": 2}, "on_each_pair's_order": {"agree": 0, "disagree": 0, "too_close_to_tell": 1}}, "HSE06-D3(BJ) against r²SCAN+rVV10": {"on_each_member's_sign": {"agree": 2, "disagree": 0}, "on_each_pair's_order": {"agree": 0, "disagree": 0, "too_close_to_tell": 1}, "mean_difference": 0.05, "mean_absolute_difference_as_percent_of_the_mean_size": 19.2, "mean_absolute_difference_in_changes_between_members_as_percent_of_their_mean_size": null}, "rev-vdW-DF2 against r²SCAN+rVV10": {"on_each_member's_sign": {"agree": 2, "disagree": 0}, "on_each_pair's_order": {"agree": 0, "disagree": 0, "too_close_to_tell": 1}, "mean_difference": 0.06, "mean_absolute_difference_as_percent_of_the_mean_size": 23.1, "mean_absolute_difference_in_changes_between_members_as_percent_of_their_mean_size": null}, "RPBE against r²SCAN+rVV10": {"on_each_member's_sign": {"agree": 0, "disagree": 2}, "on_each_pair's_order": {"agree": 0, "disagree": 0, "too_close_to_tell": 1}, "mean_difference": 0.455, "mean_absolute_difference_as_percent_of_the_mean_size": 175.0, "mean_absolute_difference_in_changes_between_members_as_percent_of_their_mean_size": null}}}]}